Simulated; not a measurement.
{"material": "HfGe₂ on InAlP₂(001)", "family": "semiconductors under one contact", "design": {"semiconductor": "InAlP2", "face": "(001)", "contact": "HfGe2"}, "name": "HfGe₂ on InAlP₂(001)", "semiconductor": "InAlP2", "semiconductor_face": "(001)", "contact": "HfGe2", "contact_structure": "C49", "contact_space_group": "Cmcm", "spin": "none, so any magnetic order is left out", "terminating_element": null, "segregated_element": null, "method": "Periodic cells of alternating semiconductor and contact, each with two interfaces and its own orientation of the contact, which takes the strain. The learned potential PET-MAD chose each cell's endings and arrangement. Our DFT code then relaxed all but the semiconductor's middle in r²SCAN (PAW, 480 eV). A barrier joins r²SCAN's Fermi level to the bulk's HSE06 band edges through the electrostatic potential in that middle, with spin–orbit coupling in the valence edge. It and the interface energy are means of the cell's two interfaces. The interface energy is against the bulk semiconductor and the strained contact, whose strain energy is the learned potential's, at the chemical potentials given, which are in the middle of any range that is left free, and against the pure element for any added atoms. That with no reservoir has each cell at the potentials that favour it least, of those that the two crystals allow with the difference between the two mixed elements held as given. A relaxation has settled once its forces are under 0.12 eV/Å and the next step promises under 0.03 eV, or once they are under 0.35 eV/Å and two steps have gained under 0.03 eV.", "check_against_measurements": {"summary": "The calculated electron barriers were compared with 84 published values, for cleanly laid metals and a few silicides on 16 semiconductors, and their difference between two semiconductors under one contact was 0.42 eV off (root mean square), or 0.38 eV without two partly finished cases. Diamond, SiC, GaN and ZnO were then set aside, as their barriers had been 0.6 to 1.2 eV off in separate checks of changing the contact, and on the other eleven it was 0.30 eV off, against 0.58 eV for predicting none, with barriers that were 0.16 eV too low on average, and nearly 0.4 eV on ZnS, ZnTe and CdTe. The difference between two contacts on one III–V crystal was worse than predicting none, and so was that between two nitrides or other such compounds on Si or Ge. On Ge, counting a later comparison, six of the seven contacts that were calculated under 0.35 eV measure 0.49 to 0.60. The ordered alloys, InAs, GaSb, AlSb, AlP, BP, BAs, BeTe, CdSe, the polar faces of CdS, compound contacts on any of these but Si and Ge, hole barriers, interface energies and the effect of changing the face are unchecked.", "properties": {"electron barrier": {"bar": "missed, with an error in a change of 0.42 eV, against a bar of 0.40 and 1.50 for predicting no change, once two partly finished cases are counted", "least_change_taken_as_resolved": "0.45 eV"}}, "failed": {"a barrier's change between two contacts on one III–V crystal": "an error in a change of 0.22 eV, against a bar of 0.40 and 0.17 for predicting no change", "a barrier's change between two nitrides or other such compounds on Si or Ge": "an error in a change of 0.36 eV, against a bar of 0.40 and 0.26 for predicting no change"}}, "notes": ["every interface is clean and at 0 K; the search lets the outer 3 to 4 Å of each crystal mix, which for a reactive metal can take up most or all of the contact, as that may be only 11 Å thick", "the search is short and can miss the lowest arrangement, and the barriers have no image lowering or band bending", "the k-mesh is shifted to leave out the zone's centre, so states at a band's very edge aren't sampled; a negative barrier means that the Fermi level lies in the band, and its size is rough", "VASP supplied the band edges' small steps from the k-mesh to the true extrema, and the spin–orbit shift", "the two mixed elements' chemical potentials differ as the energies of formation of InP and AlP do, or as nearly as the contact allows", "InAlP₂ is an ordered crystal, which stands for the alloy with equal parts"], "caution": "Some of these results are doubtful; see the notes after them.", "electron_barrier_eV": 1.14, "hole_barrier_eV": 1.09, "hse06_band_gap_eV": 2.23, "interface_energy_J_per_m2": -0.28, "interface_energy_with_no_reservoir_J_per_m2": 0.35, "values_are": "means over the cells", "cells_without_a_result": 0, "barrier_standard_error_eV": 0.14, "barrier_standard_error_is": "from the 0.14 eV by which such a contact's cells usually scatter", "chemical_potentials_against_the_elements_eV": {"In": -0.36, "Al": -1.1, "P": -0.36, "Hf": -0.72, "Ge": -0.36}, "cells": [{"contact_face": "(010)", "contact_strains_percent": [-4.3, -5.3], "area_angstrom2": 64.4, "formula": "Al16Ge31Hf20In16P37", "electron_barrier_eV": 1.14, "hole_barrier_eV": 1.09, "interface_energy_J_per_m2": -0.28, "k_mesh": [4, 4, 1], "largest_force_eV_per_angstrom": 0.108, "relaxation_settled": true, "thickest_mixed_layer_angstrom": 0.0, "contact_atoms": 51, "contact_atoms_over_3.6_angstrom_from_the_semiconductors": 24, "structure_from_the_learned_potential": {"lattice_angstrom": [[8.024, 0.0, 0.0], [0.0, 8.024, 0.0], [3.204, -2.174, 38.037]], "species": ["Ge", "Ge", "Ge", "Ge", "Ge", "Ge", "Ge", "Ge", "Ge", "Ge", "Hf", "Hf", "Hf", "Hf", "Hf", "P", "P", "P", "P", "P", "In", "In", "In", "In", "P", "P", "P", "P", "Al", "Al", "Al", "Al", "P", "P", "P", "P", "In", "In", "In", "In", "P", "P", "P", "P", "Al", "Al", "Al", "Al", "P", "P", "P", "P", "In", "In", "In", "In", "P", "P", "P", "P", "Al", "Al", "Al", "Al", "P", "P", "P", "P", "In", "In", "In", "In", "P", "P", "P", "P", "Al", "Al", "Al", "Al", "P", "P", "P", "P", "Ge", "Hf", "Hf", "Hf", "Hf", "Hf", "Ge", "Ge", "Ge", "Ge", "Ge", "Ge", "Ge", "Ge", "Ge", "Ge", "Hf", "Hf", "Hf", "Hf", "Hf", "Ge", "Ge", "Ge", "Ge", "Ge", "Ge", "Ge", "Ge", "Ge", "Ge", "Hf", "Hf", "Hf", "Hf", "Hf"], "cartesian_positions_angstrom": [[5.993, 8.027, -15.111], [1.982, 4.017, -15.092], [3.579, 0.8, -15.088], [6.791, 2.417, -15.088], [5.197, 5.616, -15.088], [4.388, 3.213, -15.082], [0.383, 7.233, -15.084], [7.6, 4.818, -15.083], [2.79, 6.425, -15.08], [1.173, 1.606, -15.078], [5.173, 1.584, -12.893], [6.807, 6.44, -12.888], [0.377, 3.2, -12.877], [3.587, 4.829, -12.877], [1.982, 8.024, -12.795], [2.762, 2.442, -12.002], [4.457, 7.219, -12.006], [1.201, 5.588, -11.999], [7.521, 0.809, -11.991], [5.995, 4.011, -11.817], [5.883, 6.018, -9.933], [6.16, 2.039, -9.924], [1.89, 6.581, -9.742], [2.112, 1.452, -9.742], [3.932, 5.953, -8.31], [4.144, 1.941, -8.294], [0.083, 2.085, -8.299], [7.89, 6.091, -8.284], [4.01, 3.96, -7.012], [0.007, 4.078, -7.003], [4.055, 7.973, -6.99], [7.983, 0.059, -6.985], [6.018, 0.0, -5.659], [6.019, 4.012, -5.704], [2.009, 0.0, -5.721], [2.011, 4.012, -5.704], [6.018, 6.018, -4.14], [6.018, 2.006, -4.14], [2.006, 6.018, -4.14], [2.006, 2.006, -4.14], [0.0, 6.018, -2.588], [0.0, 2.006, -2.588], [4.012, 6.018, -2.588], [4.012, 2.006, -2.588], [0.0, 0.0, -1.294], [8.024, 4.012, -1.294], [4.012, 8.024, -1.294], [4.012, 4.012, -1.294], [6.018, 0.0, 0.0], [6.018, 4.012, 0.0], [2.006, 0.0, 0.0], [2.006, 4.012, 0.0], [6.018, 6.018, 1.552], [6.018, 2.006, 1.552], [2.006, 6.018, 1.552], [2.006, 2.006, 1.552], [0.0, 6.018, 3.104], [0.0, 2.006, 3.104], [4.012, 6.018, 3.104], [4.012, 2.006, 3.104], [0.0, 0.0, 4.398], [8.024, 4.012, 4.398], [4.012, 8.024, 4.398], [4.012, 4.012, 4.398], [6.018, -0.003, 5.688], [6.021, 4.007, 5.717], [2.007, 0.007, 5.723], [2.003, 3.991, 5.65], [1.908, 5.959, 7.214], [5.873, 6.034, 7.267], [6.18, 1.984, 7.27], [2.084, 2.052, 7.27], [4.149, 1.774, 8.769], [7.913, 6.242, 8.76], [3.856, 5.754, 8.844], [0.123, 2.228, 8.906], [3.421, 7.831, 9.981], [0.688, 0.122, 10.038], [4.139, 3.688, 10.146], [7.928, 4.359, 10.171], [5.986, 4.192, 11.714], [1.174, 5.724, 11.937], [2.781, 2.745, 11.934], [4.436, 7.466, 12.044], [7.556, 1.054, 12.082], [2.02, 0.209, 12.763], [6.803, 6.598, 12.856], [5.134, 1.852, 12.908], [3.554, 5.069, 12.926], [0.42, 3.456, 12.957], [0.374, 7.449, 15.042], [1.191, 1.828, 15.076], [5.993, 0.229, 15.076], [5.19, 5.849, 15.094], [7.588, 5.049, 15.1], [4.392, 3.451, 15.1], [2.768, 6.66, 15.096], [6.79, 2.64, 15.093], [3.581, 1.042, 15.101], [1.983, 4.246, 15.143], [5.992, 4.242, 17.303], [1.176, 5.846, 17.305], [7.601, 1.024, 17.259], [4.382, 7.451, 17.291], [2.789, 2.632, 17.308], [6.793, 6.653, 18.149], [1.976, 0.228, 18.156], [0.375, 3.429, 18.149], [5.198, 1.827, 18.151], [3.585, 5.045, 18.158], [5.186, 5.856, 19.89], [0.368, 7.459, 19.892], [6.792, 2.641, 19.89], [3.583, 1.041, 19.889], [1.975, 4.248, 19.889], [5.985, 0.236, 20.758], [1.175, 1.841, 20.752], [7.589, 5.05, 20.752], [4.384, 3.447, 20.756], [2.779, 6.657, 20.751]]}, "structure_relaxed_in_r2scan": {"lattice_angstrom": [[8.024, 0.0, 0.0], [0.0, 8.024, 0.0], [3.203, -2.186, 38.016]], "species": ["Ge", "Ge", "Ge", "Ge", "Ge", "Ge", "Ge", "Ge", "Ge", "Ge", "Hf", "Hf", "Hf", "Hf", "Hf", "P", "P", "P", "P", "P", "In", "In", "In", "In", "P", "P", "P", "P", "Al", "Al", "Al", "Al", "P", "P", "P", "P", "In", "In", "In", "In", "P", "P", "P", "P", "Al", "Al", "Al", "Al", "P", "P", "P", "P", "In", "In", "In", "In", "P", "P", "P", "P", "Al", "Al", "Al", "Al", "P", "P", "P", "P", "In", "In", "In", "In", "P", "P", "P", "P", "Al", "Al", "Al", "Al", "P", "P", "P", "P", "Ge", "Hf", "Hf", "Hf", "Hf", "Hf", "Ge", "Ge", "Ge", "Ge", "Ge", "Ge", "Ge", "Ge", "Ge", "Ge", "Hf", "Hf", "Hf", "Hf", "Hf", "Ge", "Ge", "Ge", "Ge", "Ge", "Ge", "Ge", "Ge", "Ge", "Ge", "Hf", "Hf", "Hf", "Hf", "Hf"], "cartesian_positions_angstrom": [[5.995, 8.027, -15.092], [1.982, 4.016, -15.088], [3.576, 0.8, -15.066], [6.788, 2.418, -15.079], [5.2, 5.611, -15.079], [4.386, 3.213, -15.085], [0.39, 7.23, -15.065], [7.604, 4.816, -15.084], [2.789, 6.421, -15.073], [1.176, 1.609, -15.074], [5.176, 1.584, -12.908], [6.812, 6.444, -12.905], [0.377, 3.214, -12.89], [3.59, 4.816, -12.89], [1.984, 8.026, -12.81], [2.745, 2.432, -12.014], [4.485, 7.206, -11.98], [1.223, 5.597, -12.01], [7.502, 0.824, -11.974], [5.998, 4.013, -11.804], [5.84, 5.995, -9.917], [6.196, 2.049, -9.911], [1.876, 6.575, -9.757], [2.126, 1.453, -9.756], [3.904, 5.947, -8.303], [4.161, 1.929, -8.309], [0.106, 2.084, -8.296], [7.87, 6.099, -8.303], [4.007, 3.95, -7.013], [0.005, 4.081, -7.008], [4.056, 7.968, -6.992], [7.978, 0.06, -6.989], [6.016, 0.0, -5.657], [6.017, 4.012, -5.703], [2.006, 0.001, -5.724], [2.007, 4.012, -5.7], [6.018, 6.018, -4.14], [6.018, 2.006, -4.14], [2.006, 6.018, -4.14], [2.006, 2.006, -4.14], [0.0, 6.018, -2.588], [0.0, 2.006, -2.588], [4.012, 6.018, -2.588], [4.012, 2.006, -2.588], [0.0, 0.0, -1.294], [8.024, 4.012, -1.294], [4.012, 8.024, -1.294], [4.012, 4.012, -1.294], [6.018, 0.0, 0.0], [6.018, 4.012, 0.0], [2.006, 0.0, 0.0], [2.006, 4.012, 0.0], [6.018, 6.018, 1.552], [6.018, 2.006, 1.552], [2.006, 6.018, 1.552], [2.006, 2.006, 1.552], [0.0, 6.018, 3.104], [0.0, 2.006, 3.104], [4.012, 6.018, 3.104], [4.012, 2.006, 3.104], [0.0, 0.0, 4.398], [8.024, 4.012, 4.398], [4.012, 8.024, 4.398], [4.012, 4.012, 4.398], [6.017, 0.012, 5.696], [6.02, 4.017, 5.728], [2.006, 0.013, 5.736], [2.004, 3.998, 5.648], [1.911, 5.958, 7.212], [5.865, 6.048, 7.264], [6.19, 1.997, 7.277], [2.084, 2.068, 7.268], [4.147, 1.779, 8.758], [7.915, 6.291, 8.736], [3.854, 5.751, 8.847], [0.136, 2.28, 8.919], [3.432, 7.83, 9.979], [0.683, 0.161, 10.04], [4.128, 3.676, 10.142], [7.914, 4.434, 10.147], [5.993, 4.179, 11.691], [1.139, 5.695, 11.952], [2.826, 2.748, 11.971], [4.409, 7.459, 12.058], [7.558, 1.023, 12.072], [2.026, 0.215, 12.799], [6.763, 6.596, 12.897], [5.164, 1.831, 12.939], [3.543, 5.068, 12.966], [0.432, 3.43, 12.985], [0.37, 7.438, 15.053], [1.189, 1.812, 15.098], [5.991, 0.213, 15.103], [5.188, 5.84, 15.119], [7.585, 5.031, 15.112], [4.397, 3.444, 15.121], [2.767, 6.648, 15.113], [6.787, 2.626, 15.105], [3.584, 1.032, 15.102], [1.985, 4.236, 15.148], [5.99, 4.242, 17.315], [1.169, 5.849, 17.308], [7.597, 1.024, 17.282], [4.375, 7.448, 17.3], [2.782, 2.622, 17.308], [6.788, 6.652, 18.153], [1.973, 0.226, 18.159], [0.373, 3.431, 18.151], [5.191, 1.827, 18.151], [3.578, 5.04, 18.157], [5.186, 5.841, 19.889], [0.37, 7.445, 19.893], [6.793, 2.629, 19.888], [3.584, 1.026, 19.89], [1.975, 4.237, 19.891], [5.987, 0.223, 20.742], [1.176, 1.829, 20.735], [7.589, 5.039, 20.746], [4.387, 3.434, 20.737], [2.783, 6.643, 20.745]]}}], "notes_on_the_results": {"notes": ["in cell 1 the two interfaces together are rich in the semiconductor's anions, as the search could choose among a face's endings and add atoms; a real contact with fewer to draw on could have another barrier", "a negative interface energy may mean that the two crystals gain by reacting, or may come from where a free chemical potential was put in its range. The barrier is that of the arrangements found, and another search could give a different one", "the search could add or remove atoms at the chemical potentials given, as if from a reservoir, and the interface energy includes what that gained; had the two crystals been their only source, with pure elements left over or the alloy's proportions shifted, the same cells would give 0.35 J/m², or less if those elements reacted in turn", "along (001) this ordered alloy is a stack of pure planes, and the search tried only three of each face's four endings, so which parent compound's layer meets the contact, and a surplus of up to a plane, may come from that limit or from only a slight preference"]}, "run_times": ["structure search with the learned potential PET-MAD (120 atoms): 1,021 s on 16 vCPUs (AMD EPYC).", "r²SCAN relaxation in our DFT code (120 atoms): 90 s on 16 vCPUs (AMD EPYC).", "r²SCAN single point in our DFT code (120 atoms): 648 s on 16 vCPUs (AMD EPYC)."]}